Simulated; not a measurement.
{"formula": "C11H9F3N2O3", "space_group": "P-1", "property": "refractive index and optical absorption", "method": {"name": "r²SCAN+rVV10 by independent particles, moved to HSE06's gap, without excitons, local fields, phonons or spin–orbit coupling", "program": "dft", "known_error": "In our tests on three crystals of molecules or rare-gas atoms the refractive index was 6 to 9% too high, partly because their relaxed cells are denser than the measured ones."}, "notes": ["Local fields, which are strong in a molecule or a molecular ion, would lower the index most along its bonds, and can halve the birefringence, though they hardly changed a carbonate's.", "The onsets rest on HSE06's gap, which is too narrow in such crystals, and leave out excitons, which lower a real edge and so take back much of that error, or reverse it. In our two tests, that gap lay 0.3 and 0.4 eV above the measured edge of absorption.", "Coordinates of k are in the reciprocal axes of the conventional cell.", "The remaining notes are on the crystal's structure and ground state.", "In a crystal of molecules, the gap in r²SCAN+rVV10 was typically 35 to 45% narrower than by G₀W₀ in our tests."], "structure": {"cell": {"a": 5.456, "b": 7.6, "c": 14.86, "alpha": 100.77, "beta": 93.36, "gamma": 114.59}, "sites": [["C", "2i", -0.0133, 0.2172, 0.3096], ["C", "2i", 0.0196, 0.5989, 0.8157], ["C", "2i", 0.0798, 0.8251, 0.6057], ["C", "2i", 0.0958, 0.6562, 0.7268], ["C", "2i", 0.2304, 0.739, 0.5589], ["C", "2i", 0.2278, 0.7527, 0.1641], ["C", "2i", 0.2477, 0.5726, 0.6782], ["C", "2i", 0.262, 0.5846, 0.1953], ["C", "2i", 0.2686, 0.3312, 0.098], ["C", "2i", 0.3166, 0.6139, 0.5941], ["C", "2i", 0.3421, 0.1988, 0.0307], ["H", "2i", 0.0167, 0.9224, 0.5764], ["H", "2i", 0.1007, 0.1497, 0.2714], ["H", "2i", 0.181, 0.5729, 0.8492], ["H", "2i", 0.2013, 0.1423, 0.9658], ["H", "2i", 0.3103, 0.4737, 0.7066], ["H", "2i", 0.3292, 0.071, 0.0571], ["H", "2i", 0.363, 0.6448, 0.2674], ["H", "2i", 0.4345, 0.5497, 0.5567], ["H", "2i", 0.4532, 0.7192, 0.9834], ["O", "2i", 0.0146, 0.2471, 0.1208], ["O", "2i", 0.2153, 0.883, 0.4361], ["O", "2i", 0.433, 0.7007, 0.4292], ["N", "2i", 0.2975, 0.7773, 0.4689], ["N", "2i", 0.4207, 0.514, 0.136], ["F", "2i", 0.0757, 0.8168, 0.2168], ["F", "2i", 0.1016, 0.6955, 0.0755], ["F", "2i", 0.4681, 0.9096, 0.169]], "relaxed_in": "r²SCAN+rVV10", "starting_structure": "a measured one from the Crystallography Open Database"}, "values": {"refractive_index_at_long_wavelengths": 1.7, "electronic_permittivity": 2.89, "refractive_index_at_589_nm": 1.75, "refractive_index_at_589_nm_by_polarisation": {"at 54° from a": 1.54, "at 19° from b": 1.79, "at 23° from c": 1.9}, "birefringence_at_long_wavelengths": 0.293, "birefringence_at_589_nm": 0.356, "abbe_number": 18, "onset_of_direct_absorption_at_1_per_μm_eV": 3.73, "onset_above_band_gap_eV": 0.13, "onset_of_direct_absorption_at_10_per_μm_eV": 3.89, "direct_absorption_at_589_nm_per_μm": 0, "efficiency_of_an_ideal_solar_cell_0.5_μm_thick_by_direct_absorption_percent": 0.5}, "ground_state": {"method": "r²SCAN+rVV10", "program": "dft", "energy_above_hull_meV_per_atom": 389, "magnetic_order": "none"}, "notes_on_the_results": {"notes": ["Every transition is moved up by 1.00 eV, which makes the least direct gap 3.71 eV, as in HSE06. The band gap in HSE06 is 3.60 eV, and without phonons nothing is absorbed between the two.", "The transition across r²SCAN+rVV10's least direct gap, at the zone-boundary point k = (0, 0, 0.5), is forbidden or nearly so: its Kane energy 2|p|²/m is under 0.01 eV. The first transition at that point whose mean Kane energy is 1 eV or more lies 0.43 eV higher.", "Some polarisation reaches 1 per μm at 3.71 eV, and at 4.01 eV all of them do, a spread of 0.30 eV. The first polarisation lies at 21° from c and the last at 23° from a, 82° apart.", "Up to 11 eV, the mean ε₂, smoothed by 0.1 eV, has 6 peaks, of which the lowest in energy and the most prominent are 2.8 at 4.2 eV, 2.4 at 6.2 eV, 3.2 at 6.9 eV and 1.4 at 9.2 eV.", "The remaining notes are on the crystal's structure and ground state.", "Its volume ends 10% smaller than in the measured structure from which it began. The calculation leaves out thermal and zero-point expansion."]}, "run_times": {"this_property": ["HSE06 single point with band energies (56 atoms, 24 k-points, bands at 5 k-points): 51 s on 32 vCPUs (Intel Xeon).", "r²SCAN+rVV10 single point with independent-particle optics (56 atoms, 36 k-points, 235 bands, k·p interpolation between the k-points): 49 s on 16 vCPUs (Intel Xeon).", "r²SCAN+rVV10 single point with independent-particle optics (56 atoms, 36 k-points, 1 k-point for the optics, 78 empty bands): 20 s on 16 vCPUs (AMD EPYC).", "Together these used 46 vCPU-minutes."]}}